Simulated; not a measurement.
{"formula": "LiPb2MnO6", "space_group": "R3", "property": "electric field gradients and quadrupole couplings", "method": {"name": "r²SCAN", "program": "dft", "known_error": "In our tests on 74 crystals, none a known magnet or with a U, 83 quadrupole couplings lay typically 10% from the measured ones, but small ones can be far off, and in four salts with nearly degenerate d orbitals Fe's Mössbauer splittings were mostly 1.6 to 3 times too large."}, "notes": ["The gradients are for atoms at rest. Vzz is the tensor's principal value of largest size. A coupling is the size of eQVzz/h, for the isotope's tabulated quadrupole moment Q (Stone, IAEA, INDC(NDS)-0833, 2021). A site's number counts its element's sites in the structure's order.", "Spin–orbit coupling is left out, which can move the gradients at and beside Pb. In our tests it moved some heavy elements' by next to nothing, and Bi's in Bi₂Se₃ by over half.", "We haven't compared a gradient at Pb1 and Pb2 with measurement, so the known error doesn't cover it.", "The gradients are those of the magnetic state, whose order, uneven filling of the orbitals or slight distortion can give a site a gradient or an asymmetry that the structure's symmetry forbids. Where it makes a site's atoms differ, the largest is given. An NQR line leaves out the hyperfine field of that order, which would split it.", "The remaining notes are on the crystal's structure and ground state.", "Without a U, r²SCAN can turn an insulating oxide or halide with moments into a metal.", "r²SCAN can give a metal moments that are too large, or that the real one lacks, and can choose the wrong order."], "caution": "Some of these results are doubtful; see the notes after them.", "values": {"sites": {"Li": {"Vzz_1e21_V_per_m2": 0.09, "asymmetry": 0.0, "isotope": "7Li", "quadrupole_coupling_size_MHz": 0.083, "highest_NQR_line_MHz": 0.041}, "Pb1": {"Vzz_1e21_V_per_m2": 18.6, "asymmetry": 0.0}, "Pb2": {"Vzz_1e21_V_per_m2": 7.65, "asymmetry": 0.0}, "Mn": {"Vzz_1e21_V_per_m2": 0.12, "asymmetry": 0.0, "Vzz_axis": "along c", "isotope": "55Mn", "quadrupole_coupling_size_MHz": 0.983, "highest_NQR_line_MHz": 0.295}, "O1": {"Vzz_1e21_V_per_m2": 6.8, "asymmetry": 0.81, "isotope": "17O", "quadrupole_coupling_size_MHz": 4.21, "highest_NQR_line_MHz": 1.15}, "O2": {"Vzz_1e21_V_per_m2": -5.52, "asymmetry": 0.52, "isotope": "17O", "quadrupole_coupling_size_MHz": 3.41, "highest_NQR_line_MHz": 0.977}}}, "structure": {"cell": {"a": 5.366, "c": 14.303}, "sites": [["Li", "3a", 0, 0, 0], ["Pb", "3a", 0, 0, 0.2272], ["Pb", "3a", 0, 0, 0.7415], ["Mn", "3a", 0, 0, 0.5257], ["O", "9b", 0.0251, 0.2948, 0.6104], ["O", "9b", 0.0823, 0.7357, 0.1224]], "relaxed_in": "r²SCAN", "starting_structure": "a calculated one from the Alexandria database"}, "ground_state": {"method": "r²SCAN", "program": "dft", "energy_above_hull_meV_per_atom": 64, "magnetic_order": "ferromagnetic"}, "notes_on_the_results": {"notes": ["By Löwdin's projections, Mn's d orbitals hold 5.03 electrons, and dxy + dx²−y² − (dxz + dyz)/2 − dz² is +0.02, with z along the axis of Vzz. These counts move charge from anions to cations, so they compare only between sites with like neighbours, and to about 0.03 electron. A positive imbalance makes Vzz more positive, but uneven p orbitals, which aren't counted, often outweigh it.", "At Li, Pb1, Pb2, O1 and O2, a coarser mesh of k-points may change the gradient by up to a quarter, or by 0.04 × 10²¹ V/m² where it is small.", "Where the asymmetry is near 1, Vzz's sign and axis say little."]}, "run_times": {"this_property": ["r²SCAN single point with electric field gradients, 2 runs (10 atoms, spin-polarised): 80 s (12×12×12 k-mesh) and 2.3 min (15×15×15 k-mesh) on 16 vCPUs.", "r²SCAN single point (10 atoms, 1,024 k-points, spin-polarised): 45 s on 16 vCPUs (AMD EPYC).", "Together these used 70 vCPU-minutes."]}}